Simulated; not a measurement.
{"formula": "YMgAg", "space_group": "P-62m", "property": "relaxed structure and formation energy", "method": {"name": "r²SCAN", "program": "dft", "known_error": "On alloys and other crystals with few anions or none in our tests, it missed measured formation enthalpies by 0.05 eV per atom and volumes by 1.5% on average."}, "notes": ["A learned potential took the relaxation's first steps, and DFT finished it. No distortion of lower symmetry was looked for, except any that an order of spins or orbitals brings, so the crystal may be unstable against one.", "The hull is built from a list of measured and predicted phases of these elements, in the same method. Most of those were relaxed by a learned potential and then loosely by DFT, which in a few left the potential's cell as it was.", "In our tests the cohesive energies of 22 transition metals missed by 0.4 eV per atom on average, and a compound carries its elements' errors in proportion.", "The states at the Fermi level are averaged over about 0.1 eV.", "A label such as Ag1 counts that element's sites, in the structure's order.", "The formation energy is relative to hcp Y (ferromagnetic in r²SCAN, unlike the real metal; the moments lower it by about 40 meV per atom), hcp Mg and fcc Ag.", "Our list of phases has no other structure of this formula, so none was compared."], "structure": {"cell": {"a": 7.699, "c": 4.118}, "sites": [["Y", "3f", 0.413, 0, 0], ["Mg", "3g", 0.7552, 0, 0.5], ["Ag", "1a", 0, 0, 0], ["Ag", "2d", "1/3", "2/3", 0.5]], "relaxed_in": "r²SCAN", "before_relaxation": {"source": "a measured one from the Crystallography Open Database", "space_group": "P-62m", "cell": {"a": 7.661, "c": 4.138}, "sites": [["Y", "3f", 0.405, 0, 0], ["Mg", "3g", 0.75, 0, 0.5], ["Ag", "1a", 0, 0, 0], ["Ag", "2d", "1/3", "2/3", 0.5]]}}, "values": {"formation_energy_eV_per_atom": -0.285, "energy_above_hull_meV_per_atom": 0, "cohesive_energy_eV_per_atom": 3.19, "band_gap_eV": 0.0, "states_at_fermi_level_per_eV_per_atom": 0.79, "unenhanced_sommerfeld_coefficient_mJ_per_K2_per_mol_of_atoms": 1.85, "density_g_per_cm3": 5.21, "volume_Å3_per_atom": 23.49, "magnetic_order": "none", "dimensions_of_bonding": 3, "is_polar": false, "nearest_neighbours_Å": {"Mg–Ag": 2.79, "Y–Ag": 3.1}, "neighbours": {"Y": "5 Ag (4 at 3.10 and 1 at 3.18 Å) and 6 Mg (2 at 3.34 and 4 at 3.45 Å)", "Mg": "4 Ag (2 at 2.79 and 2 at 2.97 Å), 2 Mg at 3.26 Å and 6 Y (2 at 3.34 and 4 at 3.45 Å)", "Ag1": "6 Mg at 2.79 Å and 3 Y at 3.18 Å", "Ag2": "3 Mg at 2.97 Å and 6 Y at 3.10 Å"}, "lowest_mixture_of_other_formulas": [{"formula": "Y5Mg8Ag5", "space_group": "Pmma", "share_of_atoms": 0.75, "formation_energy_eV_per_atom": -0.242, "structure_is_by_analogy": true}, {"formula": "YAg", "space_group": "Pm-3m", "share_of_atoms": 0.25, "formation_energy_eV_per_atom": -0.323, "structure_is_from": "the Materials Project"}], "energy_above_that_mixture_meV_per_atom": -23}, "measured": ["Measured at an unlisted temperature: a = 7.661 Å and c = 4.138 Å (Iandelli, Journal of Alloys and Compounds, 1994; COD 1509459). The relaxed volume is 0.5% larger. In the measured cell, the relaxed fractional coordinates put every atom within 0.07 Å of its measured place.", "Measured: volume 23.37 Å³/atom (diffraction)."], "notes_on_the_results": {"notes": ["The relaxed crystal is itself among the listed phases, one from the Materials Project, and the Materials Project or the COD lists a sample in its space group.", "No lower state came from starting with parallel or opposed spins."]}, "run_times": {"relaxation_and_ground_state": ["r²SCAN single point, 10 runs (9 atoms): from 6 s (225 k-points, light settings) to 66 s (225 k-points, spin-polarised, light settings) on 4 vCPUs (AMD EPYC), summing to 3.4 min.", "r²SCAN single point, 4 runs (18 atoms, spin-polarised, light settings): from 26 s (5×5×5 k-mesh) to 68 s (180 k-points) on 16 vCPUs, summing to 3.5 min.", "r²SCAN relaxation, 2 runs (9 atoms, 225 k-points, spin-polarised, 6 steps): 60 to 64 s each on 16 vCPUs (AMD EPYC).", "r²SCAN single point with band energies (9 atoms, 250 k-points, bands at 120 k-points): 21 s on 16 vCPUs (Intel Xeon).", "Together these used 1.8 vCPU-hours."]}}